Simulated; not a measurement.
{"formula": "Ti2Pt2Zn", "space_group": "P4/mbm", "property": "electric field gradients and quadrupole couplings", "method": {"name": "r²SCAN", "program": "dft", "known_error": "These runs use's own PAW data, which differ from the ground state's."}, "notes": ["The gradients are for atoms at rest. Vzz is the tensor's principal value of largest size. A coupling is the size of eQVzz/h, for the isotope's tabulated quadrupole moment Q (Stone, IAEA, INDC(NDS)-0833, 2021).", "Spin–orbit coupling is left out, which can move the gradients at and beside Pt. In our tests it moved some heavy elements' by next to nothing, and Bi's in Bi₂Se₃ by over half.", "We haven't compared a gradient at Pt with measurement, so the known error doesn't cover it."], "caution": "Some of these results are doubtful; see the notes after them.", "structure": {"cell": {"a": 7.281, "c": 3.052}, "sites": [["Ti", "4g", 0.1672, 0.6672, 0], ["Pt", "4h", 0.3664, 0.8664, 0.5], ["Zn", "2b", 0, 0, 0.5]], "relaxed_in": "r²SCAN", "starting_structure": "a calculated one from the Alexandria database"}, "values": {"sites": {"Ti": {"Vzz_1e21_V_per_m2": -4.01, "asymmetry": 0.98, "isotope": "49Ti", "quadrupole_coupling_size_MHz": 24.0, "highest_NQR_line_MHz": 4.6}, "Pt": {"Vzz_1e21_V_per_m2": 18.8, "asymmetry": 0.46, "Vzz_axis": "along c"}, "Zn": {"Vzz_1e21_V_per_m2": 4.33, "asymmetry": 0.0, "isotope": "67Zn", "quadrupole_coupling_size_MHz": 12.8, "highest_NQR_line_MHz": 3.83}}}, "ground_state": {"method": "r²SCAN", "program": "dft", "energy_above_hull_meV_per_atom": 91, "magnetic_order": "none"}, "notes_on_the_results": {"notes": ["By Löwdin's projections in the DFT code, Pt's d orbitals hold 8.95 electrons, and dxy + dx²−y² − (dxz + dyz)/2 − dz² is 0.00, with z along the axis of Vzz. These counts move charge from anions to cations, so they compare only between sites with like neighbours, and to about 0.03 electron. A positive imbalance makes Vzz more positive, but uneven p orbitals, which aren't counted, often outweigh it.", "The gradient at Pt is what is left of large parts that cancel.", "At Ti and Zn, a coarser mesh of k-points may change the gradient by up to a quarter, or by 0.04 × 10²¹ V/m² where it is small.", "Where the asymmetry is near 1, Vzz's sign and axis say little."]}, "run_times": {"this_property": ["r²SCAN single point with electric field gradients (10 atoms, 2,304 k-points): 2.8 min on 4 vCPUs (Intel Xeon).", "r²SCAN single point with electric field gradients on a coarser k-mesh as a check (10 atoms, 1,176 k-points): 35 s on 4 vCPUs (Intel Xeon).", "r²SCAN single point (10 atoms, 550 k-points): 32 s on 4 vCPUs (AMD EPYC).", "Together these used 16 vCPU-minutes."]}}